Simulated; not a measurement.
{"formula": "RbK2Br3", "space_group": "P-3m1", "property": "band gap", "method": {"name": "HSE06, without phonons or spin–orbit coupling, but for the values that name the coupling", "program": "dft"}, "notes": ["The change that spin–orbit coupling makes to the gap is from HSE06 made self-consistent with it."], "structure": {"cell": {"a": 4.691, "c": 11.528}, "sites": [["Rb", "1a", 0, 0, 0], ["K", "2d", "1/3", "2/3", 0.339], ["Br", "1b", 0, 0, 0.5], ["Br", "2d", "1/3", "2/3", 0.8218]], "relaxed_in": "r²SCAN+rVV10", "starting_structure": "a calculated one from the Open Quantum Materials Database"}, "values": {"band_gap_eV": 5.61, "gap_type": "direct", "valence_top_at": "Γ", "conduction_bottom_at": "Γ", "least_direct_gap_eV": 5.61, "band_gap_with_spin_orbit_eV": 5.44, "least_direct_gap_with_spin_orbit_eV": 5.44}, "ground_state": {"method": "r²SCAN+rVV10", "program": "dft", "energy_above_hull_meV_per_atom": 3, "band_gap_eV": 4.96, "magnetic_order": "none"}, "notes_on_the_results": {"on_the_method": {"known_error": "In our tests on ten ionic halides to which it gave 4 to 6 eV, HSE06 was 1.1 to 2.6 eV narrower than the measured band gap."}}, "run_times": {"this_property": ["HSE06 single point with band energies (6 atoms, 36 k-points, bands at 3 k-points): 12 s on 16 vCPUs (Intel Xeon).", "r²SCAN+SOC single point with band energies (6 atoms, 36 k-points, with a search for the band edges over many further k-points): 8 s on 16 vCPUs (Intel Xeon).", "HSE06+SOC single point (6 atoms, 36 k-points): 68 s on 16 vCPUs (Intel Xeon).", "r²SCAN single point, 2 runs (6 atoms): 5 s (50 k-points) and 6 s (243 k-points) on 4 vCPUs (Intel Xeon).", "r²SCAN single point with band energies, 2 runs (6 atoms, 50 k-points): 8 s (bands at 3 k-points) and 17 s (bands at 51 k-points) on 4 vCPUs (Intel Xeon).", "Together these used 26 vCPU-minutes."]}}